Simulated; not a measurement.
{"formula": "ScAgAu2Al2", "space_group": "P-3m1", "property": "electric field gradients and quadrupole couplings", "method": {"name": "r²SCAN", "program": "dft", "known_error": "These runs use's own PAW data, which differ from the ground state's."}, "notes": ["The gradients are for atoms at rest. Vzz is the tensor's principal value of largest size. A coupling is the size of eQVzz/h, for the isotope's tabulated quadrupole moment Q (Stone, IAEA, INDC(NDS)-0833, 2021).", "Spin–orbit coupling is left out, which can move the gradients at and beside Au. In our tests it moved some heavy elements' by next to nothing, and Bi's in Bi₂Se₃ by over half."], "caution": "Some of these results are doubtful; see the notes after them.", "structure": {"cell": {"a": 4.446, "c": 6.085}, "sites": [["Sc", "1a", 0, 0, 0], ["Ag", "1b", 0, 0, 0.5], ["Au", "2d", "1/3", "2/3", 0.2422], ["Al", "2d", "1/3", "2/3", 0.7061]], "relaxed_in": "r²SCAN", "starting_structure": "a calculated one from the Alexandria database"}, "values": {"sites": {"Sc": {"Vzz_1e21_V_per_m2": -1.48, "asymmetry": 0.0, "isotope": "45Sc", "quadrupole_coupling_size_MHz": 7.88, "highest_NQR_line_MHz": 1.69}, "Ag": {"Vzz_1e21_V_per_m2": -3.22, "asymmetry": 0.0}, "Au": {"Vzz_1e21_V_per_m2": 18.0, "asymmetry": 0.0, "Vzz_axis": "along c (towards a neighbouring Al)", "isotope": "197Au", "quadrupole_coupling_size_MHz": 238, "highest_NQR_line_MHz": 119}, "Al": {"Vzz_1e21_V_per_m2": 3.1, "asymmetry": 0.0, "isotope": "27Al", "quadrupole_coupling_size_MHz": 11.0, "highest_NQR_line_MHz": 3.3}}}, "ground_state": {"method": "r²SCAN", "program": "dft", "energy_above_hull_meV_per_atom": 39, "magnetic_order": "none"}, "notes_on_the_results": {"notes": ["By Löwdin's projections in the DFT code, Au's d orbitals hold 9.58 electrons, and dxy + dx²−y² − (dxz + dyz)/2 − dz² is −0.04, with z along the axis of Vzz. These counts move charge from anions to cations, so they compare only between sites with like neighbours, and to about 0.03 electron. A positive imbalance makes Vzz more positive, but uneven p orbitals, which aren't counted, often outweigh it.", "The gradient at Au is less sure than the known error says. Those of linear gold(I) were 11 to 38% too small, and those of square-planar gold(III) up to 1.9 mm/s off, most of all where the measured one is near zero.", "At Sc, Ag and Al, a coarser mesh of k-points may change the gradient by up to a quarter, or by 0.04 × 10²¹ V/m² where it is small."]}, "run_times": {"this_property": ["r²SCAN single point with electric field gradients (6 atoms, 3,888 k-points): 50 s on 4 vCPUs (Intel Xeon).", "r²SCAN single point with electric field gradients on a coarser k-mesh as a check (6 atoms, 2,156 k-points): 38 s on 4 vCPUs (Intel Xeon).", "r²SCAN single point (6 atoms, 972 k-points): 13 s on 4 vCPUs (AMD EPYC).", "Together these used 6.7 vCPU-minutes."]}}